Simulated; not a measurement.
{"formula": "VCrSi4", "space_group": "C2/m", "property": "optical response and colour of a metal", "method": {"name": "r²SCAN", "program": "dft", "known_error": "In our tests on 21 metals, its reflectance near 633 nm missed the measured one by 4 percentage points in the median, but by 19 to 28 in copper, TiN and AuAl₂, and in an earlier test by 38 in VN."}, "notes": ["The spectrum is that of independent particles, without local fields or spin–orbit coupling. The free electrons' damping isn't calculated, but taken as 0.1 eV. The transitions between bands are smeared by 0.1 eV, and their lifetimes, which would smooth peaks and dips, are left out.", "A reflectance is a flat surface's at normal incidence, and the colour is that of its mirror reflection in daylight. They and ε are means over polarisations. The film is free-standing and has that mean ε, and the sunlight is AM1.5G. The sphere is far smaller than the wavelength, and a value for a range is a mean over photon energy.", "The lowest plasmon is taken as the first energy at which ε₁ rises through zero with an ε₂ under 2, or under 5 if that zero is sharp. The strongest peak of energy loss can lie far higher. Over 8 eV ε₁ often grazes zero, so the plasmon can be many eV wide, and another zero could have counted. Its energy hasn't been tested against measurement.", "The remaining notes are on the crystal's structure and ground state.", "r²SCAN puts the magnetic metals Cr, Fe and Co too low in energy beside many of their compounds, so one that has been made can seem unstable, most of all where that element is among its competing phases."], "structure": {"cell": {"a": 8.217, "b": 3.063, "c": 6.214, "beta": 112.17}, "sites": [["V", "2a", 0, 0, 0], ["Cr", "2c", 0, 0, 0.5], ["Si", "4i", 0.3357, 0, 0.1721], ["Si", "4i", 0.3372, 0, 0.6645]], "relaxed_in": "r²SCAN", "starting_structure": "a calculated one from the Alexandria database"}, "values": {"unscreened_plasma_energy_of_free_electrons_eV": 3.35, "least_unscreened_plasma_energy_over_polarisations_eV": 2.43, "polarisation_of_plasmon_and_onset": "in the direction in which the crystal conducts best", "lowest_plasmon_eV": 21.41, "interband_onset_eV": null, "reflectance_percent": {"450 nm": 48, "550 nm": 45, "633 nm": 42, "650 nm": 41}, "permittivity_at_633_nm": {"ε1": 18, "ε2": 10}, "interband_ε2": {"0.5 eV": 22, "0.75 eV": 17, "1 eV": 12, "1.25 eV": 11, "1.5 eV": 11, "2 eV": 10, "3 eV": 17, "5 eV": 32}, "colour_CIELAB": {"L*": 73, "a*": -3, "b*": -3, "C*": 4}, "sunlight_absorbed_by_an_opaque_piece_percent": 55, "daylight_through_a_10_nm_film_percent": 27, "width_of_hyperbolic_range_eV": 0.0, "absorption_of_a_small_sphere_in_water_um2_per_um3": {"400 to 700 nm": 5.2, "700 to 1350 nm": 4.1}, "mean_interband_ε2_from_800_to_2500_nm": 14}, "ground_state": {"method": "r²SCAN", "program": "dft", "energy_above_hull_meV_per_atom": 44, "magnetic_order": "none"}, "notes_on_the_results": {"notes": ["The free electrons' plasma energy is 3.35 eV (4.0 along b, 3.4 at 5° from c and 2.4 nearly perpendicular to the bc plane). The plasmon is given for light polarised in the direction in which the crystal conducts best. That polarisation's ε₁ first rises through zero at 0.88 eV, but with an ε₂ of 12 that is too damped to count as a plasmon. The lowest zero that is sharp, or has little loss, is the plasmon at 21.41 eV.", "Up to 8 eV, the mean ε₂ of the transitions between bands has a local peak of 32 at 5.0 eV. For light polarised in the direction in which the crystal conducts best, the ε₂ of the transitions between bands is already over 1 at 0.3 eV, the lowest energy that is looked at, so no onset is given. A clear window, in which it stays under 1 just above the plasmon, is looked for only where the plasmon lies under 5 eV.", "At 633 nm, depending on the polarisation, the reflectance runs from 39 to 46%, a contrast of 7 points.", "Between 0.5 and 5 eV, a small sphere of it in water absorbs with its most prominent peak at 0.85 eV, where its cross-section for each volume is 5.0 μm² per μm³ and ε is −1.6 + 13i for the polarisation that absorbs most. By 5 eV that cross-section has risen further, to 15. The sphere's plasmon needs ε₁ near −3.5 and a small ε₂.", "From 5.02 eV to 5.65 eV, ε₁ is negative for one polarisation and positive for another, and that is the widest of several such stretches. But to count as hyperbolic it has to be larger in size than ε₂ in both, and no such range is 0.05 eV wide. Within that stretch it comes nearest at 5.35 eV, where ε is −9.8 + 27i along c and 10 + 29i perpendicular to the bc plane.", "The remaining notes are on the crystal's structure and ground state.", "Another structure of this formula, one from the Materials Project in space group P2, lies 21 meV per atom below the crystal."]}, "run_times": {"this_property": ["r²SCAN single point with independent-particle optics (6 atoms, 864 k-points, 432-point k-mesh for the optics, 56 bands, k·p interpolation between the k-points): 70 s on 4 vCPUs (Intel Xeon)."]}}